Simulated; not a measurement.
{"formula": "Ba3YbInS6", "space_group": "R-3c", "property": "electric field gradients and quadrupole couplings", "method": {"name": "r²SCAN+rVV10", "program": "dft", "known_error": "In our tests on 74 crystals, none a known magnet or with a U, 83 quadrupole couplings lay typically 10% from the measured ones, but small ones can be far off, and in four salts with nearly degenerate d orbitals Fe's Mössbauer splittings were mostly 1.6 to 3 times too large."}, "notes": ["The gradients are for atoms at rest. Vzz is the tensor's principal value of largest size. A coupling is the size of eQVzz/h, for the isotope's tabulated quadrupole moment Q (Stone, IAEA, INDC(NDS)-0833, 2021).", "Spin–orbit coupling is left out, which can move the gradients at and beside Yb and In. In our tests it moved some heavy elements' by next to nothing, and Bi's in Bi₂Se₃ by over half.", "The remaining notes are on the crystal's structure and ground state.", "r²SCAN binds trivalent Yb too weakly, by about 0.6 eV for each Yb atom beyond its usual error, and divalent YbCl₂ by 0.4, in our tests against measurement. It also puts Yb's filled 4f levels too high, which narrows the gap of a compound of divalent Yb or closes it.", "Beside the open 4f shell of trivalent Ce, Eu or Yb, the gap in r²SCAN+rVV10 usually opens at the 4f levels, and was 4 to 8 times too narrow in our tests on five oxides.", "r²SCAN+rVV10 can choose the wrong magnetic order, or give one to a crystal that really has none."], "caution": "The crystal's structure or ground state is in some doubt; see the notes after the results.", "structure": {"cell": {"a": 12.069, "c": 13.734}, "sites": [["Ba", "18e", 0.3819, 0, 0.25], ["Yb", "6a", 0, 0, 0.25], ["In", "6b", 0, 0, 0], ["S", "36f", 0.0282, 0.1833, 0.3819]], "relaxed_in": "r²SCAN+rVV10", "starting_structure": "a guess, made by putting other elements into another crystal's structure, and relaxing or resizing it with learned potentials"}, "values": {"sites": {"Ba": {"Vzz_1e21_V_per_m2": 4.45, "asymmetry": 0.05, "isotope": "137Ba", "quadrupole_coupling_size_MHz": 25.4, "highest_NQR_line_MHz": 12.7}, "Yb": {"Vzz_1e21_V_per_m2": null}, "In": {"Vzz_1e21_V_per_m2": -1.68, "asymmetry": 0.19, "Vzz_axis": "at 45° to its shortest bond (to S)", "isotope": "115In", "quadrupole_coupling_size_MHz": 31.4, "highest_NQR_line_MHz": 5.21}, "S": {"Vzz_1e21_V_per_m2": 4.36, "asymmetry": 0.32, "isotope": "33S", "quadrupole_coupling_size_MHz": 7.32, "highest_NQR_line_MHz": 3.72}}}, "ground_state": {"method": "r²SCAN+rVV10", "program": "dft", "energy_above_hull_meV_per_atom": 0, "magnetic_order": "ferromagnetic", "kind_of_order_is_decided_in_this_method": false}, "notes_on_the_results": {"notes": ["In 10²¹ V/m², Vzz comes out as −13.6 (asymmetry 0.21) at Yb. That isn't given as a value, since the f shell may be partly filled, and this calculation can't be relied on for which of its orbitals are filled.", "By Löwdin's projections, In's p orbital along the axis of Vzz holds 0.56 electrons, and the two across it 0.54 each on average. These counts move charge from anions to cations, so they compare only between sites with like neighbours, and to about 0.03 electron. In our tests an imbalance of under 0.2 electron followed the gradient poorly.", "The gradients are those of the magnetic state, whose order, uneven filling of the orbitals or slight distortion can give a site a gradient or an asymmetry that the structure's symmetry forbids. Where it makes a site's atoms differ, the largest is given. Vzz runs from +4.17 to +4.36 at S. An NQR line leaves out the hyperfine field of that order, which would split it.", "The remaining notes are on the crystal's structure and ground state.", "The magnetic order is undecided, since the lowest states are too close to rank with confidence.", "A distortion to a lower symmetry shifts atoms by up to 0.03 Å, which is averaged out in the structure that is given."]}, "run_times": {"this_property": ["r²SCAN+rVV10 single point with electric field gradients (22 atoms, 75 k-points, spin-polarised): 4.3 min on 16 vCPUs (Intel Xeon).", "r²SCAN+rVV10 single point (22 atoms, 75 k-points, spin-polarised): 3.4 min on 16 vCPUs (Intel Xeon).", "Together these used 2.1 vCPU-hours."]}}